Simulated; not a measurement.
{"series": "Capture at the levels of Ge_Si–F_i in α-quartz SiO₂", "what_changes": "the charge", "about": "These values are gathered from the members' own records, and the series may have further members that aren't given here. A pair of members is compared in the methods that have both. The methods disagree on it if two put it in opposite orders, each by more than any stated margin, and it's otherwise too close to tell if one is within that margin. Signs are counted likewise. A percentage is null where the mean size is within the margin. Agreement between methods doesn't show that they're right.", "quantities": [{"quantity": "the level above the valence band, in eV", "methods_and_checks": ["DFT, in supercells of 120 to 224 sites, with the screened hybrid HSE06, r²SCAN with 1/ε∞ of exact exchange (DD-r²SCAN), the middle-range hybrid HISS and plain r²SCAN. Each has its own band edges and its own curves, along the line between the two charges' minima. A small v is a vacancy. HSE06's levels passed their lab check, missing 55 measured ones, mostly in Si, Ge and GaN, by 0.13 eV on average (10% of the gap), while HISS's and r²SCAN's failed it. HSE06's differences within a host missed by 0.14 eV, nearly their own mean size, its only three in oxides were about 0.4 eV too shallow, and no gate oxide or silicon nitride was checked."], "members": [{"member": "(+1/0)", "note": "Its own record has further notes. It's outside the gap in r²SCAN.", "HSE06": 1.03, "r²SCAN": -0.07}, {"member": "(0/-1)", "note": "Its own record has further notes.", "HSE06": 1.76, "DD-r²SCAN": 3.39, "HISS": 2.28, "r²SCAN": 1.03}], "agreement": {"margin": 0.03, "all methods": {"on_each_pair's_order": {"disagree": 0}}, "r²SCAN against HSE06": {"on_each_pair's_order": {"disagree": 0}, "mean_difference": -0.915, "mean_absolute_difference_as_percent_of_the_mean_size": 65.6, "mean_absolute_difference_in_changes_between_members_as_percent_of_their_mean_size": 50.7}}}, {"quantity": "the mean of the two charges' relaxation energies, in eV", "methods_and_checks": ["DFT, in supercells of 120 to 224 sites, with the screened hybrid HSE06, r²SCAN with 1/ε∞ of exact exchange (DD-r²SCAN), the middle-range hybrid HISS and plain r²SCAN. Each has its own band edges and its own curves, along the line between the two charges' minima. A small v is a vacancy. These missed their lab check: 20 in HSE06, mostly in GaN, were too large by 0.17 eV on average (53% of their mean), as an offset and not a factor, though changes within a host were good to 28%."], "members": [{"member": "(+1/0)", "note": "Its own record has further notes. HSE06's rests on an extended curve. In r²SCAN the relaxation energy of Ge_Si–F_i(+1) is from a calculated point that the curves leave out, where the carrier has partly spread.", "HSE06": 3.79}, {"member": "(0/-1)", "note": "Its own record has further notes. r²SCAN's rests on an extended curve.", "HSE06": 1.78, "DD-r²SCAN": 2.14, "HISS": 2.02}]}, {"quantity": "the classical barrier to capturing a hole, in eV, where the level is in the gap and the curves give one under 2.5", "methods_and_checks": ["DFT, in supercells of 120 to 224 sites, with the screened hybrid HSE06, r²SCAN with 1/ε∞ of exact exchange (DD-r²SCAN), the middle-range hybrid HISS and plain r²SCAN. Each has its own band edges and its own curves, along the line between the two charges' minima. A small v is a vacancy. These missed their lab check: half of 16 in HSE06 were 0.12 to 2.3 eV where the measured activation energy is under 0.09, so a high one doesn't show that the real capture is slow."], "members": [{"member": "(+1/0)", "note": "Its own record has further notes."}, {"member": "(0/-1)", "note": "Its own record has further notes. HSE06's, DD-r²SCAN's, HISS's and r²SCAN's rest on an extended curve.", "HSE06": 0.02, "HISS": 0.03, "r²SCAN": 0.01}]}]}